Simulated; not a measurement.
{"formula": "SrTi(BO3)2", "space_group": "R-3", "property": "Bader charges", "method": {"name": "r²SCAN, with Bader's analysis of the density", "program": "our DFT code", "known_error": "In our tests on over 100 crystals, our DFT code's and VASP's mean charges of an element differed by 0.01 e in the median, and by about 0.3 e at most, in perchlorates, where our DFT code's match a calculation with all the electrons."}, "notes": ["A Bader charge is not an oxidation state: in a salt it's usually smaller, and in an alloy it also counts how the atoms share the space.", "Our own script averages the atoms' charges, and gives any maximum of the density on a bond between two like atoms of a non-metal or metalloid to those atoms.", "The remaining notes are on the crystal's structure and ground state.", "In a wide-gap oxide of Ti, V, Nb, Ta, Mo or W, the gap in r²SCAN is typically 0 to 15% below the measured edge of absorption, by our tests."], "structure": {"cell": {"a": 4.916, "c": 16.144}, "sites": [["Sr", "3a", 0, 0, 0], ["Ti", "3b", 0, 0, 0.5], ["B", "6c", 0, 0, 0.2352], ["O", "18f", 0.026, 0.4291, 0.9045]], "relaxed_in": "r²SCAN", "starting_structure": "a calculated one, made by putting other elements into a structure from the Materials Project or the Crystallography Open Database and relaxing it with the learned potential PET-OMat"}, "values": {"mean_charges_e": {"Sr": 1.7, "Ti": 2.44, "B": 2.42, "O": -1.5}, "mean_basin_volumes_Å3": {"Sr": 16.8, "Ti": 6.8, "B": 1.6, "O": 14.3}}, "ground_state": {"method": "r²SCAN", "program": "our DFT code", "energy_above_hull_meV_per_atom": 8, "magnetic_order": "none"}, "run_times": {"this_property": ["Our DFT code, r²SCAN single point with Bader charges (10 atoms, 432 k-points): 24 s on 4 vCPUs (Intel Xeon)."]}}